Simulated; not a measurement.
{"formula": "Sm2Sn2O7", "space_group": "Fd-3m", "property": "infrared spectrum", "method": {"name": "r²SCAN, from the harmonic vibrations at Γ and the Born charges", "program": "our DFT code", "known_error": "In our tests of r²SCAN on 200 measured infrared and Raman lines of 41 crystals, half of the frequencies were within 1.6% and nine in ten within 7%, soft ones worst, but no intensity was compared with a measurement; none of those tests used our PAW files with 4f in the core."}, "notes": ["By symmetry, the optical modes are A1g + Eg + 4T2g, seen in Raman spectra alone; 7T1u, seen in infrared spectra alone; and 3A2u + 3Eu + 2T1g + 4T2u, seen in neither.", "Only a few kinds of bond are examined in naming a mode's motion, so it may also stretch others.", "The lines are at their harmonic, transverse frequencies. Stability away from Γ wasn't calculated. Intensities are areas, averaged over directions and for a mole of the formula as it's written. A relative one has the largest as 100, and is null where symmetry forbids the line. Only the main shares of the kinetic energy are given.", "The values leave out spin–orbit coupling.", "The remaining notes are on the crystal's structure and ground state.", "Sm is calculated as trivalent, with its 4f electrons held in the core, so their moment and levels are left out. Its PAW file is pslibrary's, regenerated with an added f projector that was set by agreement with VASP.", "Sm's empty 4f level may really lie below the conduction band, and narrow the gap.", "The gap in r²SCAN is usually too narrow, unless a real 4f level lies inside it.", "The ground state's values with spin–orbit coupling are our DFT code's without it, plus the changes that VASP finds in r²SCAN, since our DFT code can't add it with our PAW files that hold 4f electrons in the core."], "values": {"infrared_active_lines": 7, "strongest_line_cm-1": 354, "its_intensity_km_per_mol": 4733, "total_intensity_km_per_mol": 8581, "highest_polar_longitudinal_frequency_cm-1": 680, "lines": [{"frequency_cm-1": 64, "symmetry": "T2u", "relative_intensity": null, "raman_active": false, "kinetic_energy": "Sm 99%"}, {"frequency_cm-1": 100, "symmetry": "Eu", "relative_intensity": null, "raman_active": false, "kinetic_energy": "Sm 77%, Sn 19%"}, {"frequency_cm-1": 105, "symmetry": "T1u", "relative_intensity": 7, "raman_active": false, "kinetic_energy": "Sn 46%, Sm 44%"}, {"frequency_cm-1": 139, "symmetry": "T1u", "relative_intensity": 4, "raman_active": false, "kinetic_energy": "Sm 91%"}, {"frequency_cm-1": 161, "symmetry": "T2u", "relative_intensity": null, "raman_active": false, "kinetic_energy": "Sn 89%"}, {"frequency_cm-1": 183, "symmetry": "Eu", "relative_intensity": null, "raman_active": false, "kinetic_energy": "Sn 40%, O 40%, Sm 21%"}, {"frequency_cm-1": 207, "symmetry": "T1u", "relative_intensity": 30, "raman_active": false, "kinetic_energy": "Sn 63%, O 32%"}, {"frequency_cm-1": 249, "symmetry": "T1g", "relative_intensity": null, "raman_active": false, "kinetic_energy": "O 100%"}, {"frequency_cm-1": 250, "symmetry": "A2u", "relative_intensity": null, "raman_active": false, "kinetic_energy": "Sm 62%, Sn 35%"}, {"frequency_cm-1": 274, "symmetry": "A2u", "relative_intensity": null, "raman_active": false, "kinetic_energy": "Sn 64%, Sm 36%"}, {"frequency_cm-1": 293, "symmetry": "T2u", "relative_intensity": null, "raman_active": false, "kinetic_energy": "O 94%"}, {"frequency_cm-1": 310, "symmetry": "T2g", "relative_intensity": null, "raman_active": true, "kinetic_energy": "O 100%"}, {"frequency_cm-1": 311, "symmetry": "T1u", "relative_intensity": 4, "raman_active": false, "kinetic_energy": "O 84%"}, {"frequency_cm-1": 349, "symmetry": "Eg", "relative_intensity": null, "raman_active": true, "kinetic_energy": "O 100%"}, {"frequency_cm-1": 354, "symmetry": "T1u", "relative_intensity": 100, "raman_active": false, "kinetic_energy": "O 72%, Sn 21%"}, {"frequency_cm-1": 399, "symmetry": "Eu", "relative_intensity": null, "raman_active": false, "kinetic_energy": "O 57%, Sn 41%", "motion": "stretches Sn–O"}, {"frequency_cm-1": 417, "symmetry": "T2g", "relative_intensity": null, "raman_active": true, "kinetic_energy": "O 100%"}, {"frequency_cm-1": 419, "symmetry": "T1u", "relative_intensity": 4, "raman_active": false, "kinetic_energy": "O 85%"}, {"frequency_cm-1": 457, "symmetry": "A2u", "relative_intensity": null, "raman_active": false, "kinetic_energy": "O 98%"}, {"frequency_cm-1": 492, "symmetry": "A1g", "relative_intensity": null, "raman_active": true, "kinetic_energy": "O 100%"}, {"frequency_cm-1": 535, "symmetry": "T1g", "relative_intensity": null, "raman_active": false, "kinetic_energy": "O 100%", "motion": "stretches Sn–O"}, {"frequency_cm-1": 543, "symmetry": "T2g", "relative_intensity": null, "raman_active": true, "kinetic_energy": "O 100%"}, {"frequency_cm-1": 602, "symmetry": "T1u", "relative_intensity": 34, "raman_active": false, "kinetic_energy": "O 95%", "motion": "stretches Sn–O"}, {"frequency_cm-1": 682, "symmetry": "T2u", "relative_intensity": null, "raman_active": false, "kinetic_energy": "O 95%", "motion": "stretches Sn–O"}, {"frequency_cm-1": 725, "symmetry": "T2g", "relative_intensity": null, "raman_active": true, "kinetic_energy": "O 100%", "motion": "stretches Sn–O"}]}, "structure": {"origin_choice": 2, "cell": {"a": 10.526}, "sites": [["Sm", "16c", 0, 0, 0], ["Sn", "16d", 0.5, 0.5, 0.5], ["O", "8a", 0.125, 0.125, 0.125], ["O", "48f", 0.4154, 0.125, 0.125]], "relaxed_in": "r²SCAN", "starting_structure": "a calculated one from the Materials Project"}, "ground_state": {"method": "r²SCAN", "program": "our DFT code", "energy_above_hull_meV_per_atom": 0, "magnetic_order_without_4f_moments": "none"}, "notes_on_the_results": {"notes": ["The Born charges, as means over directions and each element's atoms, are 4.02 for Sm, 4.16 for Sn and −2.34 for O. A flat surface's strongest phonon polariton, at which the permittivity is −1, lies at 658 cm⁻¹, and most of its motion is that of lines of higher frequency than the one at 354 cm⁻¹."]}, "run_times": {"this_property": ["Our DFT code, r²SCAN DFPT Γ-point phonons, permittivity and Born charges with their ground state (22 atoms, 3×3×3 k-mesh, 4×4×4 k-mesh for the field's response in a reduced basis): 3.5 min on 16 vCPUs (AMD EPYC)."]}}